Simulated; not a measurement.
{"formula": "YCuS2", "space_group": "Pnma", "property": "point defect", "of": {"defect": "interstitial Cu"}, "method": {"name": "HSE06 supercell at one k-point, with the atoms held where r²SCAN left them after a search in PBEsol, and corrected for its size", "program": "VASP 6.6.1, with our DFT code for the band gap and the permittivities, and pydefect 0.10.1 for the correction", "known_error": "This sort of defect wasn't checked systematically, but donors' levels deeper than 0.1 eV were 0.3 eV from measured ones on average, and anion vacancies' 0.5 eV."}, "notes": ["Charges from +3 to −1 were calculated, in a supercell of 64 atoms whose images lie 10.1 Å apart. There, at one mean-value k-point, away from Γ, VASP relaxed eleven defect structures with PBEsol, and then, with r²SCAN, the best at each charge that the defect held. A relaxation stops, often at its first step in the second functional, once it is predicted to gain under 4 meV more in the first or 8 meV in the second, and that gain is counted. One that runs out of steps may have up to 50 meV left. The size correction (after Kumagai and Oba) uses a static permittivity of 13.3 to 16.0 by axis.", "Where Cu has a partly filled d or f shell, its levels are less sure, since its structures and spins are r²SCAN's, and a hybrid too can misplace such a shell.", "Only its likeliest places were calculated, so a lower one may have been missed. Only the nearest neighbours are listed, so longer bonds may be left out.", "The remaining notes are on the crystal's structure and ground state.", "r²SCAN puts Cu's and Ag's filled d levels too high, so such a compound's gap is typically 0.6 to 1.1 eV too narrow, and can close."], "caution": "Some of these results are doubtful; see the notes after them.", "values": {"host_band_gap_eV": 2.67, "stable_charges": [1, 0], "transition_levels": [{"charges": "+1/0", "above_valence_band_eV": 2.61, "below_conduction_band_eV": 0.06, "kind": "shallow donor"}]}, "structure": {"cell": {"a": 13.454, "b": 3.946, "c": 6.245}, "sites": [["Y", "4c", 0.1345, 0.25, 0.0023], ["Cu", "4c", 0.4565, 0.25, 0.1218], ["S", "4c", 0.2979, 0.25, 0.2562], ["S", "4c", 0.4612, 0.25, 0.7461]], "relaxed_in": "r²SCAN", "starting_structure": "a measured one from the Crystallography Open Database"}, "ground_state": {"method": "r²SCAN", "program": "our DFT code", "energy_above_hull_meV_per_atom": 0, "magnetic_order": "none"}, "notes_on_the_results": {"notes": ["VASP then ran HSE06 on four of the defect's structures and on the perfect cell, with the atoms held. Those are the states that were stable in r²SCAN or might become so, and the hybrid hasn't tested any other charge. The valence-band top is the perfect cell's highest level, moved by r²SCAN's step from its k-point to the true top, and the gap of 2.7 eV is HSE06's by our DFT code.", "As the Fermi level rises through the gap, the defect's charge goes from +1 to 0. (+1/0) is shallow: no deeper state of its electron was found, and a hydrogen-like model with a calculated band mass of 0.84 free-electron masses binds it by roughly 0.056 eV. No negative state was found to be stable in the gap (though −1 misses by only 0.05 eV).", "Counting from the valence-band top, the study from r²SCAN's energies, in the same gap, has (+1/0) shallow, about 0.056 eV from the conduction-band bottom by a hydrogen-like model; (0/−1) at 2.66 eV.", "At a charge of +1, it has 3 S at 2.26 Å.", "A shallow level's depth isn't the hybrid's own, since the model takes its mass and permittivity from the study in r²SCAN. HSE06 often makes so wide a gap too narrow, by a few tenths of an eV or, in the widest, by over 2 eV, so levels may lie further from one edge or both than is given, and one just inside the true gap may be missed.", "Another form of this crystal is 1 meV per atom lower, so this one may be unstable to a distortion that this supercell can't hold."]}, "run_times": {"this_property": ["Our DFT code, r²SCAN single point (16 atoms, 30 k-points): 10 s on 4 vCPUs (AMD EPYC).", "Our DFT code, HSE06 single point with band energies (16 atoms, 30 k-points, bands at 4 k-points): 1.8 min on 16 vCPUs (AMD EPYC).", "Our DFT code, r²SCAN single point with band energies (16 atoms, 64 k-points, bands at 4 k-points): 16 s on 4 vCPUs (AMD EPYC).", "Our DFT code, r²SCAN DFPT Γ-point phonons, permittivity and Born charges with their ground state (16 atoms, 48 k-points, further k-points of its own for the field's response): 88 s on 16 vCPUs (AMD EPYC).", "pydefect, finite-size charge corrections, 15 runs: 2 to 3 s each on 4 vCPUs, summing to 38 s.", "Its runs, timed or not, include those on the perfect crystal, and the semilocal search for the defect's structures."]}}